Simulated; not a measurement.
{"formula": "C12H6N4O2Zn", "space_group": "Pc", "property": "Seebeck coefficient against doping and temperature", "of": {"carriers": "electrons"}, "method": {"name": "Boltzmann equation at a constant relaxation time, on HSE06's bands with spin–orbit coupling, as our own script fitted them to its levels and r²SCAN's", "program": "The DFT code and BoltzTraP2 26.3.1", "known_error": "In our only tests with gaps over 1 eV in r²SCAN, on three oxides and TiCoSb, whose gaps reach 2.2 eV, it fell short of all 14 measured coefficients, typically by a third. Our checks add no k-points between the lines that a note describes, so a value can occasionally be off by several times what they show, above all where many bands cross near an edge, as in a supercell."}, "notes": ["Each mass is that of one parabolic band with as many electrons and the same conductivity or Seebeck coefficient.", "The values without an axis are for grains of all orientations side by side. In so low a symmetry the axes are the conductivity's principal ones, which are found anew at each doping and temperature.", "While one sign of carrier conducts, the coefficient depends on how the relaxation time changes with energy, and not on its length. The second set of values has scattering in proportion to the density of states, which in doped crystals missed measurements by more, nearly always falling short, and sometimes had the wrong sign.", "The highest power factor is sought among the dopings of 10¹⁷ to 10²¹ per cm³ that give the coefficient the carriers' own sign, and leave the Fermi level within 0.5 eV of the gap.", "Doping only moves the Fermi level in the static crystal's bands, which is crude at 10²¹ per cm³. Phonon drag and polarons are left out, and whether the crystal can be so doped or so heated isn't calculated.", "The remaining notes are on the crystal's structure and ground state.", "The gap in r²SCAN+rVV10 is typically 20 to 30% too narrow, by our tests."], "structure": {"cell": {"a": 4.766, "b": 10.628, "c": 10.413, "beta": 100.11}, "sites": [["Zn", "2a", -0.0048, 0.1453, -0.0009], ["C", "2a", 0.0223, 0.041, 0.7297], ["C", "2a", 0.0879, 0.7317, 0.2223], ["C", "2a", 0.1439, 0.5015, 0.2208], ["C", "2a", 0.1538, 0.1503, 0.6805], ["C", "2a", 0.2046, 0.3774, 0.6764], ["C", "2a", 0.2509, 0.3965, 0.1707], ["C", "2a", 0.3404, 0.1382, 0.5892], ["C", "2a", 0.3864, 0.6348, 0.0817], ["C", "2a", 0.4247, 0.4079, 0.0743], ["C", "2a", 0.4509, 0.2434, 0.5403], ["C", "2a", 0.4966, 0.475, 0.5332], ["C", "2a", 0.5352, 0.2932, 0.0195], ["O", "2a", 0.398, 0.1908, 0.0115], ["O", "2a", 0.7757, 0.301, 0.9837], ["N", "2a", 0.8126, 0.0776, 0.3524], ["N", "2a", 0.83, 0.1407, 0.2488], ["N", "2a", 0.9311, 0.0364, 0.8442], ["N", "2a", 0.9605, 0.0691, 0.1692], ["H", "2a", 0.0107, 0.4934, 0.2949], ["H", "2a", 0.2059, 0.3041, 0.2061], ["H", "2a", 0.3986, 0.0457, 0.5583], ["H", "2a", 0.5924, 0.233, 0.4701], ["H", "2a", 0.6355, 0.4672, 0.4616], ["H", "2a", 0.9368, 0.2796, 0.788]], "relaxed_in": "r²SCAN+rVV10", "starting_structure": "a measured one from the Crystallography Open Database"}, "values": {"net_doping_per_cm3": [1e+18, 1e+19, 1e+20, 1e+21], "seebeck_coefficient_microvolt_per_K": {"300 K": [-706, -508, -308, -102], "600 K": [-737, -538, -339, -132], "900 K": [-750, -552, -353, -146]}, "seebeck_coefficient_with_scattering_by_density_of_states_microvolt_per_K": {"300 K": [-695, -497, -299, -100], "600 K": [-734, -535, -336, -131], "900 K": [-749, -551, -352, -145]}, "seebeck_coefficient_by_axis_microvolt_per_K": {"best conducting": {"300 K": [-719, -521, -322, -114], "600 K": [-746, -548, -348, -140], "900 K": [-757, -558, -359, -152]}, "second": {"300 K": [-691, -492, -292, -74], "600 K": [-710, -511, -311, -96], "900 K": [-724, -525, -326, -115]}, "third": {"300 K": [-668, -469, -270, -68], "600 K": [-716, -517, -318, -118], "900 K": [-741, -542, -344, -142]}}, "conductivity_over_relaxation_time_1e18_per_ohm_m_s": {"300 K": [0.0058, 0.058, 0.58, 5.1], "600 K": [0.0043, 0.043, 0.42, 3.6], "900 K": [0.0032, 0.032, 0.32, 2.7]}, "conductivity_over_relaxation_time_by_axis_1e18_per_ohm_m_s": {"best conducting": {"300 K": [0.011, 0.11, 1.1, 11], "600 K": [0.0092, 0.092, 0.91, 8.2], "900 K": [0.0072, 0.072, 0.71, 6.3]}, "second": {"300 K": [0.0035, 0.035, 0.35, 2.8], "600 K": [0.0022, 0.022, 0.21, 1.6], "900 K": [0.0014, 0.014, 0.14, 1.1]}, "third": {"300 K": [0.0025, 0.025, 0.24, 1.6], "600 K": [0.0014, 0.014, 0.14, 1.1], "900 K": [0.001, 0.01, 0.099, 0.82]}}, "fermi_level_above_the_conduction_band_bottom_eV": {"300 K": [-0.16, -0.1, -0.04, 0.04], "600 K": [-0.36, -0.24, -0.12, 0.02], "900 K": [-0.58, -0.4, -0.22, -0.02]}, "conductivity_mass_in_electron_masses": {"300 K": [4.8, 4.8, 4.9, 5.5], "600 K": [6.6, 6.6, 6.7, 7.7], "900 K": [8.8, 8.8, 8.9, 10]}, "seebeck_mass_in_electron_masses": {"300 K": [5.2, 5.2, 5.1, 3.7], "600 K": [3.3, 3.3, 3.2, 2.5], "900 K": [2.4, 2.4, 2.4, 1.9]}, "highest_power_factor_over_relaxation_time_1e10_W_per_m_K2_s": {"300 K": 7.8, "600 K": 7.6, "900 K": 6.6}, "doping_at_that_power_factor_per_cm3": {"300 K": 4e+20, "600 K": 5e+20, "900 K": 6e+20}, "seebeck_coefficient_at_that_power_factor_microvolt_per_K": {"300 K": -187, "600 K": -199, "900 K": -199}, "gap_of_these_bands_eV": 3.09}, "ground_state": {"method": "r²SCAN+rVV10", "program": "dft", "energy_above_hull_meV_per_atom": 232, "magnetic_order": "none"}, "notes_on_the_results": {"notes": ["The bands are r²SCAN's, corrected by a fit to HSE06's own levels at 36 k-points. Near the edges the fit misses a point that is left out of it by about 1 meV, on average.", "The bands have a gap of 3.09 eV, against a gap of 2.48 eV in r²SCAN with spin–orbit coupling.", "Within 0.3 eV of their bottom, the conduction bands have minima at the zone-boundary point k = (0, 0.5, 0) (one valley), at the zone-boundary point k = (0.5, 0.5, 0) (one valley, 0.01 eV higher), at the zone-boundary point k = (0, 0.5, 0.5) (one valley, in one spin–orbit branch, 0.12 eV higher) and at the zone-boundary point k = (0.5, 0.5, −0.5) (one valley, in one spin–orbit branch, 0.16 eV higher). Here k is in the reciprocal axes of the conventional cell. Valleys with a barrier of under 15 meV between them count as one. Where the coupling parts the spins, a valley that is named for a point may lie beside it. Where two bands cross, the interpolation can make the crossing look like a valley.", "The sums count the calculated bands' states within 1.2 eV of the band edges, with BoltzTraP2's limit on the Fermi function's argument (fd._FD_XMAX) set to 60. For the second set, our script finds the mean squared velocity at each energy in bins of 0.005 meV, on up to eight randomly shifted k-meshes.", "BoltzTraP2 interpolated the bands from 224 k-points that symmetry leaves distinct, and misses further points near the edges by about 3 meV. The crystal's lattice planes lie up to 10.6 Å apart, so each k-point near a band edge was put on a line of 12 across the zone, at right angles to those planes. As a check, the sums were repeated with lines of half as many, and with a Fourier series that is smoother from one line to the next, each time with other random shifts. That changes the given tables of Seebeck coefficients and conductivities by 1% or less, with a coefficient's size taken as at least 86 μV/K and at most 500."]}, "run_times": {"this_property": ["r²SCAN single point, 2 runs (50 atoms): 14 s (20 k-points) and 35 s (84 k-points) on 16 vCPUs (AMD EPYC).", "r²SCAN single point with band energies, 2 runs (50 atoms, 20 k-points): 26 s (bands at 50 k-points) and 32 s (bands at 67 k-points) on 16 vCPUs (AMD EPYC).", "r²SCAN+SOC single point with band energies, 5 runs (50 atoms, 20 k-points): from 17 s (bands at 6 k-points) to 2.2 min (bands at 30 k-points) on 16 vCPUs, summing to 7.0 min.", "Gaussian-process model of a hybrid's correction to the bands, 3 runs: 1 s each on 4 vCPUs (AMD EPYC), summing to 3 s.", "HSE06+SOC single point with band energies, 4 runs (50 atoms, 8 k-points, light settings): from 3.7 min (bands at 9 k-points) to 5.8 min (bands at 6 k-points) on 32 vCPUs (Intel Xeon), summing to 20 min.", "r²SCAN+SOC single point with band energies, 2 runs (50 atoms, 20 k-points, bands at 67 k-points): 4.8 to 5.1 min each on 16 vCPUs (Intel Xeon).", "BoltzTraP2, band interpolation and Boltzmann transport, 3 runs (50 atoms, 16 bands): from 10 s to 10 s (both of those: 224 irreducible k-points) on 4 vCPUs (AMD EPYC), summing to 30 s.", "BoltzTraP2, band interpolation and search for valleys (50 atoms, 16 bands, 96 irreducible k-points): 2 s on 4 vCPUs (AMD EPYC).", "Together these used 16 vCPU-hours."]}}